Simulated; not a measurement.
{"material": "amorphous In₅₂Sn₂₈Zn₂₀ oxide", "nominal_atomic_percent": {"In": 20.47, "O": 60.63, "Sn": 11.02, "Zn": 7.87}, "how_its_cells_were_made": "The learned potential PET-MAD-S 1.6 cooled 6 melts of about 100 atoms (starting temperature 3300 to 4200 K) at 73 to 93 K/ps, with its pressure corrected to DFT's, to 45% of their starting temperature, and then to 300 K in a few ps. VASP, in r²SCAN+rVV10 without spin, then relaxed each glass's atoms and volume at 0 K. Springs kept the hot anions from pairing. So fast a quench leaves more disorder than a real glass has, and the composition may really crystallise or unmix.", "cell": "Number 2 of 6. One cell's values scatter about the glass's.", "atoms_in_the_cell": {"In": 20, "O": 60, "Sn": 11, "Zn": 8}, "structure": {"method": "A learned potential's quench, last relaxed in r²SCAN+rVV10 by our DFT code.", "cubic_cell_side_angstrom": 10.931, "positions_angstrom": {"In": [[3.09, 7.99, 4.66], [8.81, 3.67, 10.83], [9.03, 10.48, 2.8], [0.96, 4.87, 0.73], [0.73, 2.67, 9.21], [1.1, 10.61, 8.41], [2.2, 2.48, 6.34], [4.02, 3.02, 3.41], [8.29, 6.96, 1.08], [1.96, 5.38, 4.01], [10.52, 8.08, 6.21], [0.2, 2.5, 2.79], [3.66, 4.34, 8.69], [9.65, 5.29, 7.74], [9.32, 5.3, 4.39], [4.53, 0.72, 8.25], [0.64, 7.81, 9.99], [7.71, 10.88, 5.94], [6.78, 3.03, 8.02], [4.01, 10.56, 2.36]], "O": [[3.96, 9.02, 0.94], [0.83, 1.85, 4.78], [2.19, 8.83, 8.93], [9.04, 6.58, 6.03], [0.28, 1.67, 7.39], [2.45, 10.07, 4.17], [7.21, 2.91, 1.21], [2.58, 0.85, 1.41], [0.06, 6.87, 8.06], [2.32, 3.58, 10.4], [10.5, 3.34, 1.02], [10.49, 6.57, 0.62], [3.82, 8.88, 6.42], [4.76, 2.82, 7.58], [4.4, 1.07, 3.9], [5.94, 7.3, 7.74], [9.3, 3.08, 3.9], [0.64, 9.84, 6.52], [4.9, 9.75, 9.13], [7.66, 7.75, 9.97], [10.8, 8.84, 4.12], [7.84, 5.47, 2.86], [8.42, 9.09, 6.82], [3.37, 6.27, 7.99], [7.91, 2.23, 9.6], [5.8, 10.82, 1.2], [10.31, 4.24, 9.44], [2.93, 3.78, 4.98], [5.43, 4.53, 9.69], [0.91, 8.97, 0.88], [10.25, 9.39, 9.28], [1.81, 3.9, 2.48], [0.26, 0.82, 10.17], [1.82, 4.0, 7.73], [5.22, 1.62, 10.07], [4.46, 2.96, 1.41], [0.08, 0.37, 2.68], [6.54, 8.07, 1.54], [4.01, 6.16, 4.36], [1.44, 6.84, 5.52], [7.41, 10.37, 9.99], [4.91, 7.3, 10.21], [5.9, 3.88, 3.92], [4.73, 9.25, 3.88], [7.53, 5.33, 0.03], [9.62, 0.4, 5.06], [3.01, 0.62, 6.67], [5.76, 0.13, 6.59], [8.74, 0.65, 1.06], [2.66, 1.18, 9.23], [6.71, 7.31, 4.53], [10.9, 5.94, 3.26], [2.24, 7.22, 2.64], [7.36, 10.42, 3.94], [4.89, 5.75, 1.75], [7.62, 4.97, 8.05], [8.05, 2.01, 6.61], [9.25, 8.53, 2.05], [10.29, 4.2, 6.07], [2.18, 6.35, 10.8]], "Sn": [[6.53, 6.19, 9.32], [9.9, 2.25, 5.85], [4.04, 8.12, 8.29], [0.63, 10.67, 4.66], [0.2, 7.79, 2.34], [5.82, 5.85, 3.58], [5.89, 9.14, 10.86], [3.61, 7.11, 1.01], [4.23, 10.62, 5.36], [3.43, 1.97, 0.04], [6.96, 1.16, 0.17]], "Zn": [[5.76, 4.26, 0.7], [7.56, 3.33, 3.04], [6.55, 8.83, 3.31], [0.97, 10.86, 0.88], [9.52, 10.74, 10.46], [1.66, 5.97, 7.23], [8.37, 9.06, 8.73], [7.24, 7.52, 6.34]]}}, "density": {"method": "The volume that VASP's r²SCAN+rVV10 gave after the learned potential's quench.", "known_error": "It was 4% from the measured density (root mean square) in 45 oxide glasses and dense films.", "g_per_cm3": 6.46}, "thermal_conductivity": {"method": "Calculated by the harmonic theory of Allen and Feldman, in r²SCAN+rVV10 without spin, by our plane-wave PAW DFT code. That relaxed the cell's atoms again at its volume, to 0.003 eV/Å, and found its force constants by perturbation theory, at 500 eV and Γ. They were interpolated to 4×4×4 wavevectors, with the long-ranged forces of the Born charges. A mode's diffusivity sums its couplings to the others by the heat flux, and we gave that sum's delta function a Gaussian's standard deviation of 1 meV, which is four spacings of the lower half of the modes. The modes have Bose–Einstein statistics, and the structure is frozen at every temperature. Anharmonicity, the long free paths of sound waves, any electrons' heat and a film's interfaces are left out.", "known_error": "It usually reads low, and it failed its check on films. For about 55 bulk oxide glasses at room temperature, it gave a median 0.8 of the measured value, and 0.65 to 1.1 for eight in ten. About a quarter of those were measured as diffusivities, which we multiplied by our own heat capacities. For 19 oxide and nitride films the median was 0.8 too, but that range was 0.5 to 1.6, and it predicted the changes between one laboratory's films no better than assuming none. In–Zn and In–Ga–Zn oxides read 0.45 to 0.75, and no oxide of Hf or Zr could be checked. Other temperatures are nearly unchecked, and the cold values can be much lower still, as Si₃N₄'s was at 100 K.", "at_300_k_w_per_m_k": 0.761, "along_x_y_and_z_at_300_k_w_per_m_k": [0.739, 0.797, 0.748], "by_temperature_w_per_m_k": {"100 K": 0.438, "150 K": 0.567, "200 K": 0.656, "250 K": 0.718, "300 K": 0.761, "400 K": 0.813, "500 K": 0.841, "600 K": 0.858}}, "dielectric_response": {"method": "Perturbation theory in r²SCAN+rVV10 by our DFT code, on a shifted 2×2×2 mesh, with the ions' part from the harmonic modes at Γ. One soft mode can dominate that part in a cell.", "known_error": "These weren't themselves checked against measurements. In 356 oxide cells both constants were a median 2% above those of a method in VASP, whose static constant erred by about 25% against measured oxides. That one was 1.6 to 1.8 times too high for five of nine films with much La or Zr, and only 0.4 to 0.6 of the four highest measured constants, those of Nb₂O₅, SrTa₂O₆, LaLuO₃ and a bismuth borate.", "electronic_dielectric_constant": 4.31, "static_dielectric_constant": 12.8, "mean_born_charges_e": {"In": 3.26, "O": -2.1, "Sn": 3.97, "Zn": 2.13}}, "run_times": ["r²SCAN+rVV10 relaxation, perturbation theory with a field and Allen–Feldman sums in our DFT code (99 atoms): 697 s on 16 vCPUs (AMD EPYC)."]}